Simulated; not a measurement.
{"formula": "CaMnOS", "space_group": "Cmc2_1", "property": "electric field gradients and quadrupole couplings", "method": {"name": "r²SCAN", "program": "dft", "known_error": "In our tests on 74 crystals, none a known magnet or with a U, 83 quadrupole couplings lay typically 10% from the measured ones, but small ones can be far off, and in four salts with nearly degenerate d orbitals Fe's Mössbauer splittings were mostly 1.6 to 3 times too large."}, "notes": ["The gradients are for atoms at rest. Vzz is the tensor's principal value of largest size. A coupling is the size of eQVzz/h, for the isotope's tabulated quadrupole moment Q (Stone, IAEA, INDC(NDS)-0833, 2021).", "The gradients are those of the magnetic state, whose order, uneven filling of the orbitals or slight distortion can give a site a gradient or an asymmetry that the structure's symmetry forbids. Where it makes a site's atoms differ, the largest is given. An NQR line leaves out the hyperfine field of that order, which would split it.", "The remaining notes are on the crystal's structure and ground state.", "r²SCAN can choose the wrong magnetic order, or give one to a crystal that really has none."], "caution": "The crystal's structure or ground state is in some doubt; see the notes after the results.", "values": {"sites": {"Ca": {"Vzz_1e21_V_per_m2": -3.19, "asymmetry": 0.7, "isotope": "43Ca", "quadrupole_coupling_size_MHz": 3.15, "highest_NQR_line_MHz": 0.64}, "Mn": {"Vzz_1e21_V_per_m2": -6.98, "asymmetry": 0.51, "Vzz_axis": "at 19° to its shortest bond (to O)", "isotope": "55Mn", "quadrupole_coupling_size_MHz": 55.7, "highest_NQR_line_MHz": 16.0}, "O": {"Vzz_1e21_V_per_m2": 2.39, "asymmetry": 0.69, "isotope": "17O", "quadrupole_coupling_size_MHz": 1.48, "highest_NQR_line_MHz": 0.411}, "S": {"Vzz_1e21_V_per_m2": -2.02, "asymmetry": 0.09, "isotope": "33S", "quadrupole_coupling_size_MHz": 3.4, "highest_NQR_line_MHz": 1.7}}}, "structure": {"cell": {"a": 3.765, "b": 13.369, "c": 5.754}, "sites": [["Ca", "4a", 0, 0.1643, 0], ["Mn", "4a", 0, 0.4408, 0.0922], ["O", "4a", 0, 0.429, 0.4382], ["S", "4a", 0, 0.1675, 0.4936]], "relaxed_in": "r²SCAN", "starting_structure": "a calculated one from the Open Quantum Materials Database"}, "ground_state": {"method": "r²SCAN", "program": "dft", "energy_above_hull_meV_per_atom": 0, "magnetic_order": "antiferromagnetic"}, "notes_on_the_results": {"notes": ["By Löwdin's projections, Mn's d orbitals hold 5.36 electrons, and dxy + dx²−y² − (dxz + dyz)/2 − dz² is −0.03, with z along the axis of Vzz. These counts move charge from anions to cations, so they compare only between sites with like neighbours, and to about 0.03 electron. A positive imbalance makes Vzz more positive, but uneven p orbitals, which aren't counted, often outweigh it.", "The remaining notes are on the crystal's structure and ground state.", "Without a U, the gap in r²SCAN of a compound with moments on an open d shell can be several times too narrow."]}, "run_times": {"this_property": ["r²SCAN single point with electric field gradients (16 atoms, 150 k-points, spin-polarised): 27 s on 16 vCPUs (AMD EPYC).", "r²SCAN single point (16 atoms, 150 k-points, spin-polarised): 34 s on 16 vCPUs (AMD EPYC).", "Together these used 16 vCPU-minutes."]}}